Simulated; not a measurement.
{"formula": "RaSn3S4", "space_group": "Pm", "property": "refractive index and optical absorption", "method": {"name": "r²SCAN+rVV10 by independent particles, moved to HSE06's gap, without excitons, local fields, phonons or spin–orbit coupling", "program": "dft", "known_error": "In our tests on 54 crystals with direct gaps over 1.2 eV, it missed the refractive index measured below the gap by 3% on average, while Abbe numbers were about a quarter too high, and absorption near the edge was often only half the measured."}, "notes": ["The onsets share the error of HSE06's gap. In our tests on 150 semiconductors to which it gave 1 to 4 eV, HSE06 missed the measured gap by 0.3 eV on average, and was up to about 1 eV too narrow in ionic ones.", "Coordinates of k are in the reciprocal axes of the conventional cell.", "The remaining notes are on the crystal's structure and ground state.", "Nearly all the compounds of Ra from which the hull is built are copies of like elements' compounds, so a missing competing phase is likelier than usual."], "caution": "Some of these results are doubtful; see the notes after them.", "structure": {"cell": {"a": 4.59, "b": 4.095, "c": 11.635, "beta": 91.67}, "sites": [["Ra", "1a", 0, 0, 0], ["Sn", "1a", 0.196, 0, 0.5128], ["Sn", "1b", 0.5413, 0.5, 0.7136], ["Sn", "1b", 0.7255, 0.5, 0.247], ["S", "1a", 0.371, 0, 0.2548], ["S", "1a", 0.9094, 0, 0.7197], ["S", "1b", 0.4942, 0.5, 0.9308], ["S", "1b", 0.8435, 0.5, 0.4594]], "relaxed_in": "r²SCAN+rVV10", "starting_structure": "a guess, made by putting other elements into another crystal's structure, with its cell estimated from like compounds, by learned potentials and a fit to DFT's volumes"}, "values": {"refractive_index_at_long_wavelengths": 3.04, "electronic_permittivity": 9.26, "refractive_index_at_589_nm": 3.68, "refractive_index_at_589_nm_by_polarisation": {"at 23° from a": 3.35, "at 24° from c": 3.53, "along b": 4.12}, "birefringence_at_long_wavelengths": 0.237, "birefringence_at_589_nm": 0.769, "abbe_number": null, "onset_of_direct_absorption_at_1_per_μm_eV": 1.33, "onset_above_band_gap_eV": 0.01, "onset_of_direct_absorption_at_10_per_μm_eV": 2.2, "direct_absorption_at_589_nm_per_μm": 7.4, "efficiency_of_an_ideal_solar_cell_0.5_μm_thick_by_direct_absorption_percent": 31.9}, "ground_state": {"method": "r²SCAN+rVV10", "program": "dft", "energy_above_hull_meV_per_atom": 57, "magnetic_order": "none"}, "notes_on_the_results": {"notes": ["Every transition is moved up by 0.26 eV, which makes the least direct gap 1.32 eV, as in HSE06. That is also its band gap.", "The transition across r²SCAN+rVV10's least direct gap, at a point near k = (0.47, 0, −0.24), is allowed: its Kane energy 2|p|²/m is 1.55 eV, as a mean over polarisations.", "Some polarisation reaches 1 per μm at 1.32 eV, and at 1.84 eV all of them do, a spread of 0.52 eV. The first polarisation lies nearly perpendicular to the bc plane and the last at 18° from c, 81° apart.", "Up to 8 eV, the mean ε₂, smoothed by 0.1 eV, has peaks of 9.5 at 3.2 eV and 12 at 4.3 eV.", "Light of 589 nm lies above the direct gap, so the index there is the real part of a complex one, which we haven't tested and which can change fast with the wavelength. The mean index rises by 0.3158 from 656 to 486 nm, for an Abbe number of 8.5, which doesn't count, since the crystal absorbs at or near those wavelengths.", "Sunlight (AM1.5G) offers 35.5 mA/cm² above the band gap of 1.32 eV, of which a film 500 nm thick on a mirror, with no reflection at its front, absorbs 34.0. With only the radiative loss of a perfect absorber with that gap, a film's efficiency would be 31.9%.", "Spin–orbit coupling, which is left out, narrows the least direct gap by 0.05 eV, and may move the onsets by as much.", "The remaining notes are on the crystal's structure and ground state.", "At its size, the gap in r²SCAN+rVV10 is typically 20 to 40% too narrow, by our tests, and can be under half the real one."]}, "run_times": {"this_property": ["HSE06 single point with band energies (8 atoms, 72 k-points, bands at 6 k-points): 57 s on 16 vCPUs (Intel Xeon).", "r²SCAN+rVV10 single point with independent-particle optics, 2 runs (8 atoms, 80 k-points): 90 s (1 k-point for the optics, 18 empty bands) and 13 min (45 empty bands, k·p interpolation between the k-points) on 4 vCPUs (Intel Xeon).", "Together these used 73 vCPU-minutes."]}}